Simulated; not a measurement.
{"series": "Ions by the loss of NMe2 from SiClₙ(NMe2), in the gas", "what_changes": "the number of Cl ligands, n", "about": "These values are gathered from the members' own records, and the series may have further members that aren't given here. A pair of members is compared in the methods that have both. The methods disagree on it if two put it in opposite orders, each by more than any stated margin, and it's otherwise too close to tell if one is within that margin. Signs are counted likewise. A percentage is null where the mean size is within the margin. Agreement between methods doesn't show that they're right.", "quantities": [{"quantity": "the threshold at 0 K of dissociative attachment, with the electron on what is lost, in eV", "methods_and_checks": ["A threshold is the least energy that an electron has to bring for the parts at rest, with no barrier or resonance calculated, and a negative one means that the step gives out energy. Single points in PySCF, in a triple-zeta basis with diffuse functions (quadruple zeta for CCSD(T)), on ωB97X-D3(BJ) structures, with a shared spin–orbit shift and, unless the value is vertical, zero-point energy. A member may never have been made. Each ion has the lowest form that any start reached. Other isomers weren't searched for, and may lie lower. Thresholds of attachment aren't checked against measurements."], "members": [{"member": "e⁻ + Si(NMe2) → Si + NMe2⁻", "ωB97M-V": 3.47, "PBE0-D3(BJ)": 3.46, "r²SCAN-D4": 3.4, "B2GP-PLYP-D3(BJ)": 3.47, "CCSD(T)": 3.43}, {"member": "e⁻ + SiCl(NMe2) → SiCl + NMe2⁻", "ωB97M-V": 3.61, "PBE0-D3(BJ)": 3.5, "r²SCAN-D4": 3.41, "B2GP-PLYP-D3(BJ)": 3.59, "CCSD(T)": 3.58}, {"member": "e⁻ + SiCl2(NMe2) → SiCl2 + NMe2⁻", "ωB97M-V": 1.64, "PBE0-D3(BJ)": 1.92, "r²SCAN-D4": 1.93, "B2GP-PLYP-D3(BJ)": 1.87, "CCSD(T)": 1.77}, {"member": "e⁻ + SiCl3(NMe2) → SiCl3 + NMe2⁻", "ωB97M-V": 3.75, "PBE0-D3(BJ)": 3.54, "r²SCAN-D4": 3.37, "B2GP-PLYP-D3(BJ)": 3.7, "CCSD(T)": 3.74}], "agreement": {"margin": 0.05, "all methods": {"on_each_member's_sign": {"agree": 4, "disagree": 0}, "on_each_pair's_order": {"agree": 3, "disagree": 0, "too_close_to_tell": 3}}, "PBE0-D3(BJ) against ωB97M-V": {"on_each_member's_sign": {"agree": 4, "disagree": 0}, "on_each_pair's_order": {"agree": 4, "disagree": 0, "too_close_to_tell": 2}, "mean_difference": -0.0125, "mean_absolute_difference_as_percent_of_the_mean_size": 4.9, "mean_absolute_difference_in_changes_between_members_as_percent_of_their_mean_size": 24.3}, "r²SCAN-D4 against ωB97M-V": {"on_each_member's_sign": {"agree": 4, "disagree": 0}, "on_each_pair's_order": {"agree": 3, "disagree": 0, "too_close_to_tell": 3}, "mean_difference": -0.09, "mean_absolute_difference_as_percent_of_the_mean_size": 7.5, "mean_absolute_difference_in_changes_between_members_as_percent_of_their_mean_size": 33.1}, "B2GP-PLYP-D3(BJ) against ωB97M-V": {"on_each_member's_sign": {"agree": 4, "disagree": 0}, "on_each_pair's_order": {"agree": 6, "disagree": 0}, "mean_difference": 0.04, "mean_absolute_difference_as_percent_of_the_mean_size": 2.4, "mean_absolute_difference_in_changes_between_members_as_percent_of_their_mean_size": 13.3}, "CCSD(T) against ωB97M-V": {"on_each_member's_sign": {"agree": 4, "disagree": 0}, "on_each_pair's_order": {"agree": 6, "disagree": 0}, "mean_difference": 0.0125, "mean_absolute_difference_as_percent_of_the_mean_size": 1.7, "mean_absolute_difference_in_changes_between_members_as_percent_of_their_mean_size": 8.2}}}, {"quantity": "the threshold at 0 K of dissociative ionisation, in eV", "methods_and_checks": ["A threshold is the least energy that an electron has to bring for the parts at rest, with no barrier or resonance calculated, and a negative one means that the step gives out energy. Single points in PySCF, in a triple-zeta basis with diffuse functions (quadruple zeta for CCSD(T)), on ωB97X-D3(BJ) structures, with a shared spin–orbit shift and, unless the value is vertical, zero-point energy. A member may never have been made. Each ion has the lowest form that any start reached. Other isomers weren't searched for, and may lie lower. The check that follows covers only the members that are marked as within it. On 16 measured thresholds of dissociative ionisation (of halomethanes, three hydrides and three carbonyls), ωB97M-V is off by a mean of 0.25 eV (2.1%), which passes the limit of 3% that was set beforehand, as do its trends."], "members": [{"member": "e⁻ + Si(NMe2) → Si⁺ + NMe2 + 2 e⁻", "ωB97M-V": 11.83, "PBE0-D3(BJ)": 12.06, "r²SCAN-D4": 12.09, "B2GP-PLYP-D3(BJ)": 11.94, "CCSD(T)": 12.06}, {"member": "e⁻ + SiCl(NMe2) → SiCl⁺ + NMe2 + 2 e⁻", "ωB97M-V": 11.2, "PBE0-D3(BJ)": 11.34, "r²SCAN-D4": 11.29, "B2GP-PLYP-D3(BJ)": 11.33, "CCSD(T)": 11.39}, {"member": "e⁻ + SiCl2(NMe2) → SiCl2⁺ + NMe2 + 2 e⁻", "ωB97M-V": 11.74, "PBE0-D3(BJ)": 11.78, "r²SCAN-D4": 11.66, "B2GP-PLYP-D3(BJ)": 11.84, "CCSD(T)": 11.91}, {"member": "e⁻ + SiCl3(NMe2) → SiCl3⁺ + NMe2 + 2 e⁻", "ωB97M-V": 11.97, "PBE0-D3(BJ)": 11.89, "r²SCAN-D4": 11.75, "B2GP-PLYP-D3(BJ)": 11.99, "CCSD(T)": 12.08}], "agreement": {"margin": 0.05, "all methods": {"on_each_member's_sign": {"agree": 4, "disagree": 0}, "on_each_pair's_order": {"agree": 5, "disagree": 1}}, "PBE0-D3(BJ) against ωB97M-V": {"on_each_member's_sign": {"agree": 4, "disagree": 0}, "on_each_pair's_order": {"agree": 5, "disagree": 1}, "mean_difference": 0.0825, "mean_absolute_difference_as_percent_of_the_mean_size": 1.0, "mean_absolute_difference_in_changes_between_members_as_percent_of_their_mean_size": 42.9}, "r²SCAN-D4 against ωB97M-V": {"on_each_member's_sign": {"agree": 4, "disagree": 0}, "on_each_pair's_order": {"agree": 5, "disagree": 1}, "mean_difference": 0.0125, "mean_absolute_difference_as_percent_of_the_mean_size": 1.4, "mean_absolute_difference_in_changes_between_members_as_percent_of_their_mean_size": 67.1}, "B2GP-PLYP-D3(BJ) against ωB97M-V": {"on_each_member's_sign": {"agree": 4, "disagree": 0}, "on_each_pair's_order": {"agree": 5, "disagree": 0, "too_close_to_tell": 1}, "mean_difference": 0.09, "mean_absolute_difference_as_percent_of_the_mean_size": 0.8, "mean_absolute_difference_in_changes_between_members_as_percent_of_their_mean_size": 14.2}, "CCSD(T) against ωB97M-V": {"on_each_member's_sign": {"agree": 4, "disagree": 0}, "on_each_pair's_order": {"agree": 5, "disagree": 0, "too_close_to_tell": 1}, "mean_difference": 0.175, "mean_absolute_difference_as_percent_of_the_mean_size": 1.5, "mean_absolute_difference_in_changes_between_members_as_percent_of_their_mean_size": 15.8}}}, {"quantity": "the threshold at 0 K of dissociative attachment, with the electron on what remains, in eV", "methods_and_checks": ["A threshold is the least energy that an electron has to bring for the parts at rest, with no barrier or resonance calculated, and a negative one means that the step gives out energy. Single points in PySCF, in a triple-zeta basis with diffuse functions (quadruple zeta for CCSD(T)), on ωB97X-D3(BJ) structures, with a shared spin–orbit shift and, unless the value is vertical, zero-point energy. A member may never have been made. Each ion has the lowest form that any start reached. Other isomers weren't searched for, and may lie lower. Thresholds of attachment aren't checked against measurements."], "members": [{"member": "e⁻ + Si(NMe2) → Si⁻ + NMe2", "ωB97M-V": 2.66, "PBE0-D3(BJ)": 2.42, "r²SCAN-D4": 2.27, "B2GP-PLYP-D3(BJ)": 2.68, "CCSD(T)": 2.54}, {"member": "e⁻ + SiCl(NMe2) → SiCl⁻ + NMe2", "ωB97M-V": 2.97, "PBE0-D3(BJ)": 2.6, "r²SCAN-D4": 2.44, "B2GP-PLYP-D3(BJ)": 2.89, "CCSD(T)": 2.87}, {"member": "e⁻ + SiCl2(NMe2) → SiCl2⁻ + NMe2", "ωB97M-V": 1.03, "PBE0-D3(BJ)": 1.02, "r²SCAN-D4": 0.99, "B2GP-PLYP-D3(BJ)": 1.17, "CCSD(T)": 1.12}, {"member": "e⁻ + SiCl3(NMe2) → SiCl3⁻ + NMe2", "ωB97M-V": 1.19, "PBE0-D3(BJ)": 1.15, "r²SCAN-D4": 1.08, "B2GP-PLYP-D3(BJ)": 1.31, "CCSD(T)": 1.34}], "agreement": {"margin": 0.05, "all methods": {"on_each_member's_sign": {"agree": 4, "disagree": 0}, "on_each_pair's_order": {"agree": 6, "disagree": 0}}, "PBE0-D3(BJ) against ωB97M-V": {"on_each_member's_sign": {"agree": 4, "disagree": 0}, "on_each_pair's_order": {"agree": 6, "disagree": 0}, "mean_difference": -0.165, "mean_absolute_difference_as_percent_of_the_mean_size": 8.4, "mean_absolute_difference_in_changes_between_members_as_percent_of_their_mean_size": 17.6}, "r²SCAN-D4 against ωB97M-V": {"on_each_member's_sign": {"agree": 4, "disagree": 0}, "on_each_pair's_order": {"agree": 6, "disagree": 0}, "mean_difference": -0.268, "mean_absolute_difference_as_percent_of_the_mean_size": 13.6, "mean_absolute_difference_in_changes_between_members_as_percent_of_their_mean_size": 24.0}, "B2GP-PLYP-D3(BJ) against ωB97M-V": {"on_each_member's_sign": {"agree": 4, "disagree": 0}, "on_each_pair's_order": {"agree": 6, "disagree": 0}, "mean_difference": 0.05, "mean_absolute_difference_as_percent_of_the_mean_size": 4.6, "mean_absolute_difference_in_changes_between_members_as_percent_of_their_mean_size": 10.4}, "CCSD(T) against ωB97M-V": {"on_each_member's_sign": {"agree": 4, "disagree": 0}, "on_each_pair's_order": {"agree": 6, "disagree": 0}, "mean_difference": 0.005, "mean_absolute_difference_as_percent_of_the_mean_size": 5.9, "mean_absolute_difference_in_changes_between_members_as_percent_of_their_mean_size": 13.7}}}]}